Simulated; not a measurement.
{"material": "amorphous B₀.₇Y₀.₃O₁.₅ on GaN", "family": "amorphous insulators on GaN and silicon carbide", "design": {"channel": "GaN", "host": "B", "guest": "Y", "share": 0.3, "nitrogen": 0}, "what": "band alignment of amorphous B₀.₇Y₀.₃O₁.₅ on GaN(0001)", "method": "The line-up is the mean of 10 stacks in r²SCAN, and the insulator's edges are the median of 6 vibrating cells in dielectric-dependent PBE0. All were quenched with the learned potential PET-MAD. The channel's edges are HSE06's, with spin–orbit coupling. The code is our DFT code, but for the channel's lattice and spin–orbit shift and the permittivity, which are VASP's. The interfaces are abrupt, with no interlayer. A stack has a gap if r²SCAN gives it over 0.3 eV at its one k-point. The others are averaged in, and the barriers are unsound if they are the majority. The optical permittivity is from r²SCAN in VASP.", "check_against_measurements": {"summary": "Barriers for holes were compared with 18 photoemission values from three groups, mostly of simple oxides on GaN. A change of insulator within one group's values was 0.63 eV off, against 1.03 eV for predicting no change, but among the metal oxides alone it was hardly better than predicting no change. Barriers for electrons failed the same check (1.6 eV off, no better than no change), and oxynitrides, the interface's own dipole and the other properties are unchecked.", "properties": {"barrier for holes": {"bar": "missed, with an error in a change of 0.63 eV, where 0.5 was allowed and predicting no change gives 1.03", "least_change_taken_as_resolved": "0.65 eV"}}, "failed": {"barrier for electrons": "an error in a change of 1.63 eV, against a bar of 0.50 and 1.60 for predicting no change"}}, "known_limit": "Against 12 measured cases on GaN and SiC, ten of this method's conduction edges were within about 0.8 eV, as often high as low. MgO's was about 3 eV too low, and that of an oxide of Al and Ti 1.5 eV too high. So a change in the barrier for electrons between insulators was no better than predicting none.", "caveats": ["By our own rule, a cell is partly crystallised if its cations' strongest Bragg peak is over half a perfect crystal's. Glassy ones have 0.15 to 0.4 of it, and some lie between.", "The hybrid's gaps of these glasses can miss those of real films by about 2 eV either way. Silica's is 9.9 eV against a measured 8.9 (Afanas'ev and Stesmans, 2000), and MgO's barriers on GaN are 2.3 eV for holes and 0.1 for electrons, against a measured 1.2 and 2.8 (Supardan and colleagues, 2019)."], "percent_of_stacks_with_a_gap": 100.0, "channel_gap_ev": 3.154, "values": {"electron_barrier_ev": 3.401, "hole_barrier_ev": 1.546, "insulator_gap_ev": 8.101, "density_g_cm3": 3.009, "optical_permittivity": 2.673}, "standard_errors_of_sampling": {"electron_barrier_ev": 0.138, "hole_barrier_ev": 0.112, "insulator_gap_ev": 0.128, "density_g_cm3": 0.054, "optical_permittivity": 0.032}, "partly_crystallised_but_counted_with_the_rest": {"stacks": "0 of 10", "cells_of_the_glass": "0 of 6"}, "definitions": "The barrier for holes is the channel's valence edge less the insulator's, and that for electrons is the insulator's conduction edge less the channel's. By our own rule, the glass's valence edge passes over one filled level for every 20 anions, which in oxides usually puts it 0.2 to 0.7 eV under the highest, and with nitrogen can put it further. Its conduction edge passes over up to as many empty levels that are spread over fewer than ten atoms.", "run_times": ["r²SCAN and HSE06 on the channel's crystal in our DFT code (4 atoms): 11 s on 16 vCPUs (Intel Xeon).", "melt, quench and vibrations of the glass with PET-MAD, 6 runs (125 atoms): 1,434 to 1,742 s each on 4 vCPUs (Intel Xeon).", "r²SCAN relaxation of the glass in our DFT code, 6 runs (125 atoms): 213 to 490 s each on 16 vCPUs (AMD EPYC, Intel Xeon).", "levels of the glass in our DFT code, once with HSE06 and twice with dielectric-dependent PBE0, 6 runs (125 atoms): 249 to 910 s each on 16 vCPUs (AMD EPYC, Intel Xeon).", "melt and quench of the insulator on the channel with PET-MAD, 10 runs (302 atoms): 720 to 1,773 s each on 16 vCPUs (AMD EPYC, Intel Xeon).", "r²SCAN relaxation of the stack in our DFT code, 10 runs (392 atoms): 512 to 1,611 s each on 16 vCPUs (AMD EPYC, Intel Xeon)."]}